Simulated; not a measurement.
{"formula": "Rh2AuSn4", "space_group": "R-3m", "property": "plasma frequency and Fermi velocity", "method": {"name": "r²SCAN", "program": "The DFT code and BoltzTraP2 26.3.1", "known_error": "In our tests on 28 metals, its plasma frequencies missed the measured ones by 13% in the median and were mostly too high, most of all in the magnets Fe and FeSn, at 1.7 and 2.6 times the measured."}, "notes": ["BoltzTraP2 interpolated the bands from 169 irreducible k-points. The sums over the Fermi surface are at 300 K, without spin–orbit coupling. The plasma frequency is Drude's, unscreened. All electrons are taken to have one mean free path λ, which isn't calculated. Correlations that make electrons heavier are left out."], "structure": {"cell": {"a": 4.251, "c": 28.135}, "sites": [["Rh", "6c", 0, 0, 0.0982], ["Au", "3a", 0, 0, 0], ["Sn", "6c", 0, 0, 0.1981], ["Sn", "6c", 0, 0, 0.3873]], "relaxed_in": "r²SCAN", "starting_structure": "a calculated one from the Alexandria database"}, "values": {"plasma_frequency_eV": 5.84, "rms_fermi_velocity_1e5_m_per_s": 8.64, "resistivity_times_mean_free_path_1e-16_ohm_m2": 12.7, "lowest_plasma_frequency_eV": 4.22, "highest_plasma_frequency_eV": 6.5, "resistivity_times_mean_free_path_along_best_axis_1e-16_ohm_m2": 10.2, "resistivity_times_mean_free_path_along_worst_axis_1e-16_ohm_m2": 24.4}, "ground_state": {"method": "r²SCAN", "program": "dft", "energy_above_hull_meV_per_atom": 8, "magnetic_order": "none"}, "notes_on_the_results": {"notes": ["The plasma frequency is 6.50 eV in the ab plane and 4.22 along c, with a root mean square of 5.84. On their own k-mesh, these sums have 0.37 states per eV and atom at the Fermi level.", "The resistivity times λ is 10.2 × 10⁻¹⁶ Ω m² in the ab plane and 24.4 along c, with a harmonic mean of 12.7."]}, "run_times": {"this_property": ["r²SCAN single point with band energies, 2 runs (7 atoms, 392 k-points): 18 s (bands at 66 k-points) and 24 s (bands at 169 k-points) on 4 vCPUs (AMD EPYC).", "r²SCAN single point with band energies (7 atoms, 392 k-points, bands at 320 k-points): 14 s on 16 vCPUs (AMD EPYC).", "BoltzTraP2, band interpolation and Boltzmann transport, 2 runs (7 atoms, 6 bands): 12 s (66 irreducible k-points) and 12 s (169 irreducible k-points) on 4 vCPUs (AMD EPYC).", "Together these used 8.1 vCPU-minutes."]}}